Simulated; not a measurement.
{"formula": "Ca3Sb4", "space_group": "Fdd2", "property": "orbital make-up of the electronic states", "method": {"name": "r²SCAN+rVV10, with Löwdin's projections of the states", "program": "our DFT code", "known_error": "In our tests on 61 crystals, our DFT code and VASP agreed within 0.05 eV on a centre and 1 point on a share nine times in ten, but another choice of orbitals often changes a share by 10 to 60% of itself, and typically moves a centre by 0.1 eV, or by 0.3 for an early metal's d and 0.7 for a metal's p."}, "notes": ["Our DFT code projects the states on free atoms' orbitals, made orthogonal by Löwdin's method, and our own script averages over energy, so counts and shares are approximate.", "A shell's centre is the mean energy of the middle 80% of its filled states, over all its element's atoms, and its marks are the means around their 10% and 90% points. Its count includes its share of the bonds, so a formally empty shell has one too.", "Energies are from the Fermi level, and states are counted down to −17 eV. A shell may have gaps between its marks, so its centre is a mean and needn't be a level. Weight in a distant band can pull a mark far out, and the centre too.", "Densities of states are of both spins, and are converged to about 5%, except beside narrow peaks and in dips. Those at the Fermi level are averaged over about 0.1 eV, so beside a steep edge they take in its tail.", "The rest of the states lies in shells that aren't named, such as most elements' outer s, or in no orbital, as between the atoms. Most metals' empty p shells aren't projected on, so their neighbours' counts and shares take in part of that weight.", "The empty d shell of Ca is projected on for the shares, and not for the counts.", "The d shell of Ca is wide enough to take in part of the neighbours' states, so its weight at the Fermi level can be too high.", "These states are calculated without spin–orbit coupling, which would split Sb 5p."], "values": {"filled_shells": {"Sb 5s": {"electrons_per_atom": 1.8, "centre_eV": -9.03, "lower_mark_eV": -10.8, "upper_mark_eV": -5.6}, "Sb 5p": {"electrons_per_atom": 4.1, "centre_eV": -2.25, "lower_mark_eV": -4.7, "upper_mark_eV": -0.7}}, "states_at_the_fermi_level_per_eV_per_atom": 0.23, "mean_states_per_eV_per_atom_in_ranges_from_the_fermi_level": {"−1.5 to 0 eV": 0.6, "−0.3 to 0 eV": 0.18, "0 to 0.3 eV": 0.19, "0 to 1.5 eV": 0.28}, "shares_at_the_fermi_level_percent": {"Sb 5p": 70, "Ca 3d": 21, "Sb 5s": 5, "the rest": 4}, "states_at_the_fermi_level_per_eV_per_atom_of_its_element": {"Ca 3d": 0.11, "Sb 5s": 0.021, "Sb 5p": 0.29}}, "structure": {"cell": {"a": 15.483, "b": 17.944, "c": 5.968}, "sites": [["Ca", "8a", 0, 0, 0], ["Ca", "16b", 0.0118, 0.1759, 0.3489], ["Sb", "16b", 0.08, 0.3451, 0.3481], ["Sb", "16b", 0.0878, 0.4703, 0.0126]], "relaxed_in": "r²SCAN+rVV10", "starting_structure": "a calculated one, made by putting other elements into a structure from the Materials Project or the Crystallography Open Database and relaxing it with the learned potential PET-OMat"}, "ground_state": {"method": "r²SCAN+rVV10", "program": "our DFT code", "energy_above_hull_meV_per_atom": 29, "magnetic_order": "none"}, "notes_on_the_results": {"notes": ["Within 1.5 eV of the Fermi level the density of states, per eV and atom and averaged over about 0.1 eV, is highest (0.95) at −1.30 eV. Within 1.5 eV of the Fermi level it is lowest (0.15) at −0.20 eV."]}, "run_times": {"this_property": ["Our DFT code, r²SCAN+rVV10 single point with density of states, 2 runs (14 atoms, 7×7×7 k-mesh, 13×13×13 k-mesh for the density of states): 3.5 to 4.0 min each on 16 vCPUs.", "Of these, the runs added for the analysis of the shells (methods run: r²SCAN+rVV10) used 65 vCPU-minutes.", "Of these, the runs added for the analysis of the Fermi level (methods run: r²SCAN+rVV10) used 55 vCPU-minutes.", "A calculation may also rest on runs that weren't added for it."]}}